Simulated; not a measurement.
{"property": "hyperfine couplings of a paramagnetic defect, as ESR and ENDOR would see them", "host": "rutile SnO₂", "formula": "SnO2", "defect": "Ca on a site of Sn", "symbol": "Ca_Sn", "charge": 1, "spin_S": "3/2", "method": "Every coupling is calculated by DFT, and not measured, in the plane-wave PAW program VASP 6.6.1 (a patched build), with the tensors as in Szász, Hornos, Marsman and Gali (Phys. Rev. B 88, 075202). Each is under its method's name: the screened hybrid HSE06; DD-PBE0, an unscreened hybrid with a share of 1/ε∞ = 0.243 of exact exchange (with ε∞ from r²SCAN in our DFT code); the meta-GGA r²SCAN; or the GGA PBEsol. With less exact exchange a trapped carrier tends to spread further. The cell has 120 sites, on r²SCAN's lattice from our DFT code, with the Γ point alone, a cutoff of 400 eV and the PAW files Ca_sv_GW, O and Sn_d_GW. The starting structure and the spin came from an earlier search over sites, shapes and spins, in r²SCAN and HSE06 in our DFT code. HSE06 relaxed it at that spin, aiming at forces under 0.05 eV/Å. Each method was then made self-consistent at that one structure and spin, from HSE06's orbitals. The contact term includes VASP's perturbative term for the core's polarisation at O, which VASP finds with a GGA's potential in every method. It leaves out the frozen core's polarisation at Ca and Sn. No zero-field splitting is given, since this method can't give one for spins on heavier atoms or on separate anions. The calculation is scalar-relativistic, with no spin–orbit coupling, and so has no g shift and no orbital term. It has no vibrations either. Nuclear spins, moments and abundances are from EasySpin's table, after Stone (IAEA INDC(NDS)-0658 and 0650).", "lab_check": "For nuclei other than transition-metal guests' own, the method passed its check against 73 measured couplings of 45 centres: HSE06's median error in a coupling's size was 7%, with 65 within 30%. DD-PBE0's was 7%, r²SCAN's 10% and PBEsol's 19%. HSE06's median error in 16 measured quadrupole couplings' sizes was 8%, and 58 of 71 centres had the point group of their source's model. Signs weren't checked, and many of the measured values were read from abstracts or from others' tables. Another 8 measured centres have no finished calculation.", "known_error": "In tests in HSE06 on a few centres, the largest coupling of the atom with the most spin changed by up to 7% in a cell twice as large (5 centres, in SiC, AlN, Si₃N₄ and HfO₂), by up to 3% with a higher cutoff and finer grids (9 centres), and by under 1% when relaxed further (10). In the first two of those tests, weaker couplings changed by up to 11% and 6%. All of those were at the Γ point. For five more centres in smaller cells of InGaZnO₄, In₂O₃ and ZnO, three of them at a mean-value point, the higher cutoff and finer grids changed none by over 4%. In narrower gaps the spin reaches further, and the errors are larger: for Se⁺ in Si, in PBEsol, 512 sites on a mesh changed the nearest Si's coupling by about 20%, and a weaker one by over a factor of two. Each PAW file was tested on a few small radicals or free ions, against all-electron X2C in PySCF in the same functional, with the coupling's operator by our own code. Each isotope below has VASP's error in a for the worst test with s-like spin, and for the worst with pure p or d spin, whose a comes from polarisation alone, where there was such a test. Those errors are percentages of the all-electron HSE06 value, and a positive one lies on the side away from zero. With p or d spin, much of r²SCAN's and PBEsol's difference from HSE06 in a is this error in the core's treatment, so b and the atoms' spins compare the functionals more fairly. The field gradients weren't tested in that way. Quadrupole couplings of B, Zn, Ga, Ge and In may be somewhat off. Searching 61 defects again, with three times the random moves, found a lower state at 7 of their 183 stable charges (4%).", "definitions": "Couplings are for H = S·A·I, with the state's whole spin S, and include the sign of the isotope's magnetic moment. The isotropic part a is the contact term. The axial part b is half of the dipolar principal value of largest size, so an axial tensor has a + 2b along its axis and a − b across it. At g = 2, 28.0 MHz splits a line by 1 mT. Vzz is the electric field gradient's principal value of largest size, and η is |Vxx − Vyy|/|Vzz|. In the methods other than HSE06, b and Vzz are from the principal values whose axes lie nearest to HSE06's. An atom's spin is the net spin, in electrons, of all the space that is nearer to it than to any other atom, so a vacancy's is shared among its neighbours. The parts by angular momentum are those within its PAW sphere, which misses much of a diffuse orbital and can take in some of a neighbour's. Places are in Å from the defect's middle. They and the axes are in the Cartesian frame of the primitive cell below. A small v is a vacancy.", "notes": ["Another state, with Sz = 1/2, was relaxed too, and in HSE06 lies 0.01 eV below this one, which is too close to tell which is the ground state. That one has opposed spins, and so is a mixture of spin states, whose own energies usually lie further apart.", "In PBEsol a level is partly filled, or a filled one lies above an empty one, so there the state isn't a gapped ground state at this spin."], "structure_in_HSE06": {"in_words": "One Ca lies on a 6-fold site of Sn, with 6 O at 2.16 to 2.36 Å.", "atoms_as_element_x_y_z_spin": ["Ca 0.00 0.00 0.00 -0.01", "O -0.90 0.89 1.75 0.00", "O 1.65 1.43 -0.06 0.03", "O -1.39 -1.68 -0.06 0.03", "O -0.91 0.90 -1.90 0.87", "O 1.10 -1.09 1.73 0.90", "O 1.08 -1.08 -1.80 0.89"]}, "spin_on_all_atoms_by_element": {"HSE06": {"Ca": -0.01, "O": 3.06, "Sn": -0.05}, "DD-PBE0": {"Ca": -0.01, "O": 3.06, "Sn": -0.05}, "r²SCAN": {"Ca": -0.01, "O": 3.08, "Sn": -0.06}, "PBEsol": {"Ca": -0.01, "O": 3.08, "Sn": -0.07}}, "isotopes": {"⁴³Ca": {"I": "7/2", "γ/2π_MHz/T": -2.869, "Q_barn": -0.0408, "natural_abundance_percent": 0.135, "tests_on_radicals": {"with s-like spin": {"all_electron_a_in_HSE06_MHz": -299, "VASP's_error_percent": {"HSE06": 2, "r²SCAN": 3, "PBEsol": 3}}, "VASP's_error_in_b_in_HSE06_percent": -3}}, "¹¹⁹Sn": {"I": "1/2", "γ/2π_MHz/T": -15.966, "natural_abundance_percent": 8.59, "tests_on_radicals": {"with s-like spin": {"all_electron_a_in_HSE06_MHz": -4108, "VASP's_error_percent": {"HSE06": -2, "r²SCAN": -3, "PBEsol": 4}}, "with pure p spin": {"all_electron_a_in_HSE06_MHz": -1134, "VASP's_error_percent": {"HSE06": -9, "r²SCAN": -22, "PBEsol": 8}}, "VASP's_error_in_b_in_HSE06_percent": 0}}, "¹⁷O": {"I": "5/2", "γ/2π_MHz/T": -5.774, "Q_barn": -0.0256, "natural_abundance_percent": 0.038, "tests_on_radicals": {"with s-like spin": {"all_electron_a_in_HSE06_MHz": -275, "VASP's_error_percent": {"HSE06": 3, "r²SCAN": 15, "PBEsol": 6}}, "with pure p spin": {"all_electron_a_in_HSE06_MHz": -58.8, "VASP's_error_percent": {"HSE06": 5, "r²SCAN": 69, "PBEsol": 19}}, "VASP's_error_in_b_in_HSE06_percent": 2}}}, "about_the_shells": "No symmetry was imposed on the runs. The approximate point group has those of the crystal's operations that keep the nearby atoms within 0.07 Å (0.2 Å in a flexible network, if its bonds match), and the main spins and their couplings within 15%, in HSE06 or on a mesh if one was run. Spins and tensors are averaged over it, since the supercell and its k-point often have less symmetry than the defect. Where they split like nuclei by more than that, the group found is too low. A shell is the nuclei of one element that lie about as far from the defect's middle and whose principal values match within about 5% of the largest, by symmetry or by chance. Its values are their mean, and its place, neighbours and axis are those of one of them. Only the defect's own atoms, those with the most spin and the most strongly coupled are given, and none that lies nearly as close to the defect's image in the next cell. The values are for one frozen structure, whose spin can be gathered on fewer atoms than ESR finds. A real centre that hops or tunnels between like distortions shows their average, and one on another of the host's sites may differ.", "approximate_point_group": "Cs", "shells": [{"nucleus": "⁴³Ca", "count": 1, "role": "the defect's own", "place_Å": "0.00 0.00 0.00", "from_the_nearest_atom_with_the_most_spin_Å": 2.29, "neighbours": "6 O at 2.16 to 2.36 Å", "spin_on_each_atom": {"HSE06": -0.01, "DD-PBE0": -0.01, "r²SCAN": -0.014, "PBEsol": -0.011}, "spin_in_its_sphere_in_HSE06": {"s": -0.004, "p": -0.002, "d": -0.008}, "isotropic_a_MHz": {"HSE06": 2.94, "DD-PBE0": 2.91, "r²SCAN": 3.05, "PBEsol": 1.98}, "axial_b_MHz": {"HSE06": -0.09, "DD-PBE0": -0.09, "r²SCAN": -0.07, "PBEsol": -0.04}, "principal_values_in_HSE06_MHz": [3.11, 2.95, 2.76], "quadrupole_coupling_eQVzz/h_MHz": {"HSE06": -4.65, "DD-PBE0": -4.65, "r²SCAN": -4.27, "PBEsol": -3.65}, "η_in_HSE06": 0.76}, {"nucleus": "¹¹⁹Sn", "count": 1, "place_Å": "0.11 -0.12 -3.41", "from_the_nearest_atom_with_the_most_spin_Å": 2.09, "neighbours": "6 O at 2.00 to 2.11 Å", "spin_on_each_atom": {"HSE06": -0.014, "DD-PBE0": -0.014, "r²SCAN": -0.015, "PBEsol": -0.011}, "spin_in_its_sphere_in_HSE06": {"s": -0.008, "p": -0.016, "d": -0.005, "f": 0.003}, "isotropic_a_MHz": {"HSE06": 113, "DD-PBE0": 112, "r²SCAN": 110, "PBEsol": 111}, "axial_b_MHz": {"HSE06": -0.49, "DD-PBE0": -0.46, "r²SCAN": -0.43, "PBEsol": -0.55}, "principal_values_in_HSE06_MHz": [114, 113, 112]}, {"nucleus": "¹⁷O", "count": 3, "role": "the one with the most spin in HSE06", "place_Å": "1.10 -1.09 1.73", "neighbours": "2 Sn at 2.13 to 2.14 Å and 1 Ca at 2.32 Å", "spin_on_each_atom": {"HSE06": 0.886, "DD-PBE0": 0.883, "r²SCAN": 0.741, "PBEsol": 0.556}, "spin_in_its_sphere_in_HSE06": {"s": 0.013, "p": 0.701}, "isotropic_a_MHz": {"HSE06": -16.0, "DD-PBE0": -15.9, "r²SCAN": -28.6, "PBEsol": -6.37}, "core's_part_of_a_in_HSE06_MHz": 36.9, "axial_b_MHz": {"HSE06": -43.3, "DD-PBE0": -43.3, "r²SCAN": -36.8, "PBEsol": -26.7}, "principal_values_in_HSE06_MHz": [-103, 27.8, 26.7], "axis_of_b_in_HSE06": "0.71 0.71 0.00", "quadrupole_coupling_eQVzz/h_MHz": {"HSE06": -14.0, "DD-PBE0": -14.0, "r²SCAN": -11.0, "PBEsol": -6.49}, "η_in_HSE06": 0.55}, {"nucleus": "¹¹⁹Sn", "count": 1, "place_Å": "2.59 -2.59 1.56", "from_the_nearest_atom_with_the_most_spin_Å": 2.13, "neighbours": "6 O at 2.00 to 2.13 Å", "spin_on_each_atom": {"HSE06": -0.006, "DD-PBE0": -0.006, "r²SCAN": -0.007, "PBEsol": -0.006}, "spin_in_its_sphere_in_HSE06": {"s": -0.004, "p": -0.007, "d": -0.002, "f": 0.001}, "isotropic_a_MHz": {"HSE06": 48.1, "DD-PBE0": 47.9, "r²SCAN": 53.0, "PBEsol": 58.9}, "axial_b_MHz": {"HSE06": 1.63, "DD-PBE0": 1.61, "r²SCAN": 1.55, "PBEsol": 1.1}, "principal_values_in_HSE06_MHz": [51.4, 47.3, 45.7], "axis_of_b_in_HSE06": "-0.70 0.70 0.13"}, {"nucleus": "¹¹⁹Sn", "count": 1, "place_Å": "2.60 -2.60 -1.64", "from_the_nearest_atom_with_the_most_spin_Å": 2.15, "neighbours": "6 O at 1.99 to 2.15 Å", "spin_on_each_atom": {"HSE06": -0.006, "DD-PBE0": -0.006, "r²SCAN": -0.008, "PBEsol": -0.007}, "spin_in_its_sphere_in_HSE06": {"s": -0.003, "p": -0.007, "d": -0.003, "f": 0.001}, "isotropic_a_MHz": {"HSE06": 43.8, "DD-PBE0": 43.7, "r²SCAN": 50.2, "PBEsol": 62.0}, "axial_b_MHz": {"HSE06": 1.56, "DD-PBE0": 1.54, "r²SCAN": 1.59, "PBEsol": 1.31}, "principal_values_in_HSE06_MHz": [46.9, 43.0, 41.5], "axis_of_b_in_HSE06": "-0.70 0.70 -0.11"}, {"nucleus": "¹¹⁹Sn", "count": 1, "place_Å": "-2.40 2.40 -1.65", "from_the_nearest_atom_with_the_most_spin_Å": 2.13, "neighbours": "6 O at 1.98 to 2.13 Å", "spin_on_each_atom": {"HSE06": -0.007, "DD-PBE0": -0.007, "r²SCAN": -0.008, "PBEsol": -0.006}, "spin_in_its_sphere_in_HSE06": {"s": -0.003, "p": -0.007, "d": -0.003, "f": 0.001}, "isotropic_a_MHz": {"HSE06": 40.7, "DD-PBE0": 40.7, "r²SCAN": 47.2, "PBEsol": 53.7}, "axial_b_MHz": {"HSE06": 1.4, "DD-PBE0": 1.37, "r²SCAN": 1.35, "PBEsol": 1.0}, "principal_values_in_HSE06_MHz": [43.5, 40.2, 38.5], "axis_of_b_in_HSE06": "-0.70 0.70 0.17"}, {"nucleus": "¹¹⁹Sn", "count": 1, "place_Å": "0.02 -0.01 3.24", "from_the_nearest_atom_with_the_most_spin_Å": 2.14, "neighbours": "6 O at 1.97 to 2.14 Å", "spin_on_each_atom": {"HSE06": -0.006, "DD-PBE0": -0.006, "r²SCAN": -0.007, "PBEsol": -0.007}, "spin_in_its_sphere_in_HSE06": {"s": -0.003, "p": -0.007, "d": -0.003, "f": 0.001}, "isotropic_a_MHz": {"HSE06": 37.2, "DD-PBE0": 37.2, "r²SCAN": 43.3, "PBEsol": 59.3}, "axial_b_MHz": {"HSE06": 1.85, "DD-PBE0": 1.83, "r²SCAN": 1.72, "PBEsol": 1.21}, "principal_values_in_HSE06_MHz": [40.9, 36.6, 34.1], "axis_of_b_in_HSE06": "-0.58 0.58 0.58"}, {"nucleus": "¹⁷O", "count": 2, "place_Å": "1.54 1.33 -3.20", "from_the_nearest_atom_with_the_most_spin_Å": 2.8, "neighbours": "3 Sn at 2.04 to 2.12 Å", "spin_on_each_atom": {"HSE06": 0.049, "DD-PBE0": 0.05, "r²SCAN": 0.073, "PBEsol": 0.091}, "spin_in_its_sphere_in_HSE06": {"s": 0.001, "p": 0.046}, "isotropic_a_MHz": {"HSE06": -1.6, "DD-PBE0": -1.57, "r²SCAN": -2.87, "PBEsol": -1.18}, "core's_part_of_a_in_HSE06_MHz": 2.54, "axial_b_MHz": {"HSE06": 1.63, "DD-PBE0": 1.64, "r²SCAN": 2.23, "PBEsol": 2.52}, "principal_values_in_HSE06_MHz": [-3.7, -2.78, 1.66], "axis_of_b_in_HSE06": "0.44 0.47 0.76", "quadrupole_coupling_eQVzz/h_MHz": {"HSE06": 6.34, "DD-PBE0": 6.32, "r²SCAN": 5.7, "PBEsol": 5.43}, "η_in_HSE06": 0.36}], "agreement_between_methods": {"about": "Each is against HSE06. The overlap is 1 − Σ|s − s′|/Σ(|s| + |s′|) over all atoms, and is 1 where their spins are the same. The counts and the mean are over the shells above that have a principal value of 5 MHz or more in HSE06, and the mean is of the changes' sizes, in the principal value whose axis lies nearest to that of HSE06's largest. DD-PBE0 has nearly HSE06's share of exact exchange in this host, so their agreement is little test.", "DD-PBE0": {"overlap_of_the_atoms'_spins": 1.0, "shells_with_the_same_sign_of_a": "6 of 6", "same_strongest_shell": true, "mean_change_in_the_largest_principal_value_percent": 0}, "r²SCAN": {"overlap_of_the_atoms'_spins": 0.86, "shells_with_the_same_sign_of_a": "6 of 6", "same_strongest_shell": true, "mean_change_in_the_largest_principal_value_percent": 9}, "PBEsol": {"overlap_of_the_atoms'_spins": 0.68, "shells_with_the_same_sign_of_a": "6 of 6", "same_strongest_shell": true, "mean_change_in_the_largest_principal_value_percent": 30}}, "host_crystal": {"space_group": "P4_2/mnm", "primitive_cell_Å": ["0.0000 0.0000 3.2007", "4.7596 0.0000 0.0000", "0.0000 4.7596 0.0000"], "supercell_matrix": [[-2, 2, -1], [2, -1, -2], [-2, -2, 1]], "nearest_image_Å": 12.4}, "run_times": ["a rough start in PBEsol or PBEsol+U, an HSE06 relaxation, and the couplings in HSE06 and then in the three other methods, in VASP (120 atoms): 3,904 s on 16 vCPUs (AMD EPYC).", "a rough start in PBEsol or PBEsol+U and an HSE06 relaxation of the other state, in VASP (120 atoms): 1,248 s on 16 vCPUs (AMD EPYC)."]}